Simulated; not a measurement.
{"formula": "Cs2SnTe3", "space_group": "P-1", "property": "electric field gradients and quadrupole couplings", "method": {"name": "r²SCAN+rVV10", "program": "dft", "known_error": "In our tests on 74 crystals, 83 quadrupole couplings of various elements lay typically 10% from the measured ones, and within 25% four times in five, though small ones can be far off."}, "notes": ["The gradients are for atoms at rest. Vzz is the tensor's principal value of largest size. A coupling is the size of eQVzz/h, for the isotope's tabulated quadrupole moment Q (Stone, IAEA, INDC(NDS)-0833, 2021). A site's number counts its element's sites in the structure's order.", "Spin–orbit coupling is left out, which can move the gradients at and beside Sn and Te. In our tests it moved some heavy elements' by next to nothing, and Bi's in Bi₂Se₃ by over half.", "The remaining notes are on the crystal's structure and ground state.", "The gap in r²SCAN+rVV10 is typically 20 to 30% too narrow, by our tests.", "With spin–orbit coupling a gap in r²SCAN+rVV10 is usually too narrow, so it needn't be nearer the real one than the gap without."], "caution": "Some of these results are doubtful; see the notes after them.", "structure": {"cell": {"a": 7.851, "b": 8.435, "c": 9.988, "alpha": 72.41, "beta": 71.1, "gamma": 65.78}, "sites": [["Cs", "2i", 0.0892, 0.1891, 0.1261], ["Cs", "2i", 0.358, 0.5357, 0.322], ["Sn", "2i", 0.3664, 0.0563, 0.6892], ["Te", "2i", 0.1482, 0.3911, 0.7224], ["Te", "2i", 0.268, 0.9517, 0.4863], ["Te", "2i", 0.3929, 0.7979, 0.9275]], "relaxed_in": "r²SCAN+rVV10", "starting_structure": "a calculated one from the Open Quantum Materials Database"}, "values": {"sites": {"Cs1": {"Vzz_1e21_V_per_m2": 4.58, "asymmetry": 0.34, "Vzz_axis": "at 48° to its shortest bond (to Te)", "isotope": "133Cs", "quadrupole_coupling_size_MHz": 0.38, "highest_NQR_line_MHz": 0.081}, "Cs2": {"Vzz_1e21_V_per_m2": 5.03, "asymmetry": 0.8, "Vzz_axis": "at 58° to its shortest bond (to Te)", "isotope": "133Cs", "quadrupole_coupling_size_MHz": 0.417, "highest_NQR_line_MHz": 0.083}, "Sn": {"Vzz_1e21_V_per_m2": -11.0, "asymmetry": 0.92}, "Te1": {"Vzz_1e21_V_per_m2": 60.7, "asymmetry": 0.12}, "Te2": {"Vzz_1e21_V_per_m2": -49.1, "asymmetry": 0.44}, "Te3": {"Vzz_1e21_V_per_m2": 62.6, "asymmetry": 0.07}}}, "ground_state": {"method": "r²SCAN+rVV10", "program": "dft", "energy_above_hull_meV_per_atom": 5, "magnetic_order": "none"}, "notes_on_the_results": {"notes": ["Where the asymmetry is near 1, Vzz's sign and axis say little."]}, "run_times": {"this_property": ["r²SCAN+rVV10 single point with electric field gradients (12 atoms, 80 k-points): 25 s on 16 vCPUs (Intel Xeon)."]}}